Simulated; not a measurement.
{"formula": "Sn4Bi2Sb", "space_group": "R-3m", "property": "Mössbauer parameters", "of": {"nucleus": "121Sb"}, "method": {"name": "r²SCAN+rVV10", "program": "dft", "known_error": "In our tests its isomer shifts missed 16 measured ones by 0.5 mm/s on average, and its quadrupole couplings missed 83 measured ones of various elements, three of them Sb's, by 10% in the median."}, "notes": ["The parameters are for atoms at rest. Velocities are for the γ ray of 37.13 keV. The coupling is eQVzz, for the ground level's tabulated quadrupole moment Q of −543 mb (Stone, IAEA, INDC(NDS)-0833, 2021).", "The isomer shift is against InSb, from the density at the nucleus by a straight line that is fitted to the measured shifts of 16 sites. In our tests that line put InSb itself at +0.47 mm/s, and not at zero. How well it ranks similar crystals hasn't been tested.", "Spin–orbit coupling is left out, which can move the gradients at and beside Sn, Bi and Sb. In our tests it moved some heavy elements' by next to nothing, and Bi's in Bi₂Se₃ by over half."], "caution": "Some of these results are doubtful; see the notes after them.", "structure": {"cell": {"a": 4.39, "c": 37.988}, "sites": [["Sn", "6c", 0, 0, 0.142], ["Sn", "6c", 0, 0, 0.2888], ["Bi", "6c", 0, 0, 0.4307], ["Sb", "3a", 0, 0, 0]], "relaxed_in": "r²SCAN+rVV10", "starting_structure": "a calculated one from the Open Quantum Materials Database"}, "values": {"sites": {"Sb": {"isomer_shift_mm_per_s": -0.87, "quadrupole_coupling_mm_per_s": -0.13}}}, "ground_state": {"method": "r²SCAN+rVV10", "program": "dft", "energy_above_hull_meV_per_atom": 53, "magnetic_order": "none"}, "notes_on_the_results": {"notes": ["At Sb, a coarser mesh of k-points changes the quadrupole coupling by 0.10 mm/s.", "So its gradient, in 10²¹ V/m², isn't given as a value: Vzz = +0.30 along c and η = 0.", "By Löwdin's projections, Sb's valence shell holds 1.63 s and 3.39 p electrons, of which the p orbital along the axis of Vzz holds 1.13 electrons, and the two across it 1.13 each on average. These counts move charge from anions to cations, so they compare only between sites with like neighbours, and to about 0.03 electron. In our tests an imbalance of under 0.2 electron followed the gradient poorly. In a few test crystals an s electron was worth about −19 mm/s of shift, and a p electron +1."]}, "run_times": {"this_property": ["r²SCAN+rVV10 single point with electric field gradients, 2 runs (7 atoms): 8 s (1,024 k-points) and 14 s (2,000 k-points) on 16 vCPUs (AMD EPYC).", "r²SCAN+rVV10 single point (7 atoms, 432 k-points): 19 s on 4 vCPUs (AMD EPYC).", "Together these used 7.1 vCPU-minutes."]}}